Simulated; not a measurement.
{"formula": "FeNi3", "space_group": "Pm-3m", "property": "the elastic constants, and the bulk, shear and Young's moduli", "method": {"name": "small strains, starting from the crystal as relaxed in PBE", "program": "our DFT code", "run_in": "PBE", "as_run": ["Our DFT code strained the relaxed crystal, in PBE."], "in_general": "The cell is strained slightly along each independent direction, its atoms are relaxed, and the elastic constants are read from the stresses, in the ground state's own method and magnetic order. The moduli are Hill's means for a dense polycrystal at 0 K. They say how a perfect crystal gives at first, and nothing of when it yields or breaks. Our DFT code, VASP or ABINIT gives the forces and stresses, and our own scripts fit the constants to them. Outside our DFT code they also relax the atoms, and they correct VASP's stress for its cutoff."}, "notes": ["Our DFT code strained the relaxed crystal, in PBE."], "structure": {"cell": {"a": 3.544}, "sites": [["Fe", "1a", 0, 0, 0], ["Ni", "3c", 0, 0.5, 0.5]], "relaxed_in": "PBE", "starting_structure": "a measured one from the Crystallography Open Database"}, "values": {"bulk_modulus_in_GPa": 196, "shear_modulus_in_GPa": 96, "Young's_modulus_in_GPa": 248}, "notes_on_the_results": {"notes": ["Elastic constants in GPa (atoms relaxed under strains of about 2%): C₁₁ = 277, C₁₂ = 155, C₄₄ = 131.", "A polycrystal, by Hill's mean: bulk modulus 196 GPa, shear modulus 96.4 GPa, Young's modulus 248 GPa, Poisson's ratio 0.29."]}, "run_times": {"this_calculation": ["Our DFT code, PBE relaxation in a fixed cell for the elastic constants, 3 runs (4 atoms, 21×21×21 k-mesh, spin-polarised, 1 step): 9 to 37 s each on 16 vCPUs (AMD EPYC), summing to 78 s."]}}